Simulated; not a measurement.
{"material": "amorphous Si₉₃O₇ at 2.329 g/cm³", "family": "covalent amorphous films", "design": {"base": "Si", "second": "O", "second_percent": 7, "third": null, "third_percent": 0, "fourth": null, "fourth_percent": 0, "packing": 99}, "nominal_atomic_percent": {"O": 7.0, "Si": 93.0}, "method": "One cell of this glass, which learned potentials quenched from the melt and DFT then relaxed. One cell's values scatter about the glass's. Springs hindered gas molecules from forming while it was hot, and where there is Si they also hinder any O from bonding to C or H. The density is an input. So fast a quench leaves far more dangling bonds than a real film has, and the composition may really crystallise or unmix. VASP then calculated the cells in r²SCAN+rVV10 at one k-point, without spin. A cell counts as relaxed if no force is over 0.15 eV/Å. A learned potential proposes how the ions follow a strain or a field, and directions in which it slides are pinned. That can leave one cell's modulus a fifth too high. The moduli are Voigt's averages, an upper bound. Neighbours are counted within 0.4 Å of the sum of their covalent radii but not across four-membered rings, and their means are over the atoms other than hydrogen. The mean bond length averages each kind of bond's median, and leaves out bonds to hydrogen. The formation energy is from the elements' crystals and molecules, whose runs had their own cutoff and k-meshes, with no correction. The electrons' responses are plain r²SCAN's. The spectrum is of independent electrons on a finer mesh, with the empty bands raised by HSE06's shift. The index is at 633 nm, from ε∞ in a finite field, with that spectrum's dispersion. A defect's absorption can pull a cell's index below √ε∞.", "check_against_measurements": {"summary": "Against measurements on deposited films, at their measured densities, this method's mean error, and its root-mean-square error in a change, were: Young's modulus 15% high and 31% (9 cases, and 4 with no value); index 31% high and 76% (10 cases, and 7 with no value); dielectric constant κ 4% low and 23% (13 cases, and 1 with no value). Over amorphous materials of all sorts, they were 1% high and 2% for 50 bond lengths, and 1% high and 13% for 53 coordination numbers. The index did no better than predicting no change. No formation energy or thermal conductivity was compared.", "properties": {"Young's modulus": {"bar": "missed, with an error in a change of 31%, against a bar of 22% and 143% for predicting no change", "least_change_taken_as_resolved": "37%"}, "dielectric constant κ": {"bar": "missed, with an error in a change of 23%, against a bar of 15% and 40% for predicting no change", "least_change_taken_as_resolved": "27%"}, "mean bond length": {"bar": "missed, with an error in a change of 2.7% among films, against a bar of 2% and 22% for predicting no change", "least_change_taken_as_resolved": "4%"}, "mean coordination number": {"bar": "missed, with an error in a change of 13% (15% among films), against a bar of 10% and 69% for predicting no change", "least_change_taken_as_resolved": "17%"}}, "failed": {"refractive index": "an error in a change of 76%, against a bar of 3.5% and 18% for predicting no change"}}, "atoms_in_the_cell": {"O": 7, "Si": 93}, "density_g_per_cm3": 2.329, "youngs_modulus_gpa": 112.285, "mean_coordination": 3.88, "mean_bond_length_angstrom": 2.303, "formation_energy_ev_per_atom": -0.03, "pressure_gpa": 0.485, "bulk_modulus_gpa": 75.174, "shear_modulus_gpa": 44.876, "hse06_gap_between_levels_at_gamma_ev": 0.442, "failures": ["It gave no response to a field. Its gap in r²SCAN is under 0.25 eV, which is too narrow for a finite field."], "structure_from_the_learned_potential": {"cubic_cell_side_angstrom": 12.476, "positions_angstrom": {"O": [[10.546, 1.495, 8.894], [1.713, 8.255, 5.968], [3.071, 10.14, 4.698], [1.37, 10.763, 6.627], [3.649, 9.554, 7.248], [2.559, 11.895, 8.58], [0.012, 12.373, 8.329]], "Si": [[9.81, 3.53, 12.228], [1.362, 9.919, 11.67], [3.135, 1.371, 2.455], [6.893, 3.423, 3.879], [10.783, 12.037, 12.32], [6.253, 5.244, 8.211], [8.368, 6.361, 7.821], [1.893, 1.178, 11.227], [10.787, 8.207, 0.37], [4.474, 4.767, 1.757], [7.85, 6.631, 11.424], [8.115, 6.603, 2.691], [2.267, 5.245, 6.824], [6.847, 8.79, 11.364], [10.335, 9.416, 9.53], [4.385, 6.904, 0.985], [0.801, 8.119, 2.662], [0.303, 9.534, 9.575], [4.028, 2.654, 9.001], [1.537, 3.651, 5.276], [7.417, 1.752, 9.319], [9.405, 1.651, 5.827], [8.499, 10.691, 2.271], [2.476, 9.675, 6.131], [4.598, 10.51, 1.557], [12.34, 2.425, 6.329], [0.649, 12.032, 12.367], [3.71, 10.228, 11.832], [10.046, 9.018, 5.522], [2.986, 7.331, 2.898], [4.761, 8.622, 8.054], [10.628, 10.297, 1.436], [5.981, 2.923, 7.733], [2.17, 4.344, 1.328], [9.389, 11.338, 10.475], [0.613, 7.986, 0.367], [4.705, 8.596, 10.465], [11.05, 11.107, 4.974], [8.544, 0.567, 2.077], [10.322, 3.575, 6.748], [9.014, 8.681, 7.66], [12.407, 10.446, 3.088], [7.991, 1.456, 4.086], [3.99, 9.34, 3.553], [11.282, 6.972, 5.403], [3.97, 5.328, 3.914], [7.135, 10.629, 9.978], [6.15, 1.224, 11.274], [8.366, 5.129, 0.781], [5.087, 0.151, 2.437], [5.096, 11.758, 10.638], [6.766, 9.8, 0.974], [5.439, 2.365, 5.45], [6.891, 9.751, 7.797], [6.296, 5.02, 10.565], [4.793, 3.09, 11.207], [4.38, 6.472, 11.157], [1.12, 5.726, 12.267], [6.632, 1.34, 1.061], [3.049, 2.459, 0.31], [12.117, 1.49, 8.453], [6.519, 3.633, 1.583], [11.885, 4.362, 11.385], [3.404, 0.442, 9.55], [0.646, 2.798, 10.078], [2.31, 5.948, 10.276], [1.142, 11.23, 8.175], [3.469, 2.94, 4.328], [5.624, 6.409, 5.179], [1.051, 0.065, 2.192], [0.596, 4.059, 3.119], [6.019, 8.459, 4.175], [11.974, 6.222, 3.297], [12.012, 1.865, 2.652], [2.198, 4.092, 8.879], [9.733, 4.715, 8.728], [0.822, 7.074, 6.732], [7.67, 5.435, 4.6], [11.357, 0.976, 4.735], [9.295, 0.418, 8.812], [4.484, 6.384, 7.214], [7.242, 11.162, 5.971], [11.364, 5.974, 9.799], [10.318, 1.567, 1.001], [9.945, 7.509, 10.812], [0.736, 7.3, 9.062], [8.052, 9.661, 4.366], [9.518, 5.565, 5.935], [9.313, 11.993, 6.674], [8.406, 3.611, 10.311], [6.316, 7.797, 1.96], [10.186, 6.593, 1.886], [6.065, 0.245, 4.648]]}}, "structure_relaxed_by_dft": {"cubic_cell_side_angstrom": 12.476, "positions_angstrom": {"O": [[10.565, 1.528, 8.96], [1.699, 8.25, 5.934], [3.018, 10.168, 4.679], [1.339, 10.761, 6.639], [3.633, 9.561, 7.215], [2.589, 11.881, 8.564], [0.042, 12.377, 8.398]], "Si": [[9.822, 3.516, 12.2], [1.363, 9.918, 11.672], [3.147, 1.385, 2.455], [6.913, 3.426, 3.923], [10.783, 12.018, 12.349], [6.264, 5.257, 8.227], [8.367, 6.375, 7.827], [1.913, 1.18, 11.236], [10.797, 8.205, 0.348], [4.517, 4.78, 1.742], [7.832, 6.66, 11.39], [8.08, 6.648, 2.682], [2.243, 5.234, 6.83], [6.84, 8.804, 11.342], [10.363, 9.443, 9.491], [4.353, 6.903, 0.936], [0.839, 8.106, 2.65], [0.314, 9.509, 9.579], [4.034, 2.636, 9.012], [1.487, 3.61, 5.296], [7.411, 1.762, 9.343], [9.34, 1.637, 5.867], [8.482, 10.676, 2.26], [2.443, 9.68, 6.116], [4.581, 10.53, 1.556], [12.269, 2.332, 6.28], [0.653, 12.03, 12.368], [3.71, 10.236, 11.833], [9.97, 8.989, 5.413], [3.018, 7.31, 2.873], [4.767, 8.667, 8.033], [10.643, 10.276, 1.497], [5.984, 2.932, 7.736], [2.196, 4.372, 1.32], [9.415, 11.338, 10.491], [0.626, 7.981, 0.359], [4.682, 8.629, 10.444], [11.159, 11.072, 5.051], [8.573, 0.554, 2.112], [10.305, 3.565, 6.743], [9.031, 8.675, 7.615], [0.036, 10.428, 3.146], [7.947, 1.418, 4.109], [3.944, 9.367, 3.545], [11.267, 6.986, 5.369], [3.981, 5.291, 3.895], [7.159, 10.637, 9.981], [6.161, 1.199, 11.298], [8.374, 5.148, 0.755], [5.101, 0.158, 2.454], [5.114, 11.741, 10.646], [6.747, 9.8, 0.952], [5.427, 2.354, 5.459], [6.932, 9.783, 7.785], [6.282, 5.024, 10.573], [4.825, 3.086, 11.211], [4.371, 6.5, 11.11], [1.114, 5.727, 12.261], [6.668, 1.342, 1.077], [3.06, 2.489, 0.31], [12.12, 1.492, 8.455], [6.561, 3.638, 1.624], [11.896, 4.348, 11.392], [3.413, 0.421, 9.556], [0.668, 2.801, 10.065], [2.3, 5.961, 10.267], [1.152, 11.218, 8.205], [3.436, 2.932, 4.364], [5.601, 6.401, 5.189], [1.076, 0.067, 2.198], [0.619, 4.063, 3.109], [5.951, 8.451, 4.173], [11.981, 6.216, 3.277], [11.999, 1.897, 2.625], [2.229, 4.092, 8.89], [9.724, 4.7, 8.731], [0.803, 7.074, 6.709], [7.672, 5.46, 4.607], [11.216, 0.955, 4.625], [9.296, 0.468, 8.889], [4.48, 6.39, 7.237], [7.369, 11.181, 5.958], [11.347, 5.968, 9.812], [10.314, 1.577, 0.989], [9.926, 7.54, 10.784], [0.716, 7.273, 9.041], [7.99, 9.62, 4.327], [9.524, 5.574, 5.937], [9.459, 12.004, 6.787], [8.395, 3.62, 10.337], [6.26, 7.804, 1.936], [10.165, 6.598, 1.887], [6.039, 0.207, 4.692]]}}, "run_times": ["melt and quenches on learned NEPs in LAMMPS, and an anneal on PET-MAD-S 1.6, 6 runs (100 atoms): 3,128 to 3,494 s each on 4 vCPUs (AMD EPYC).", "r²SCAN+rVV10 relaxation in VASP, 6 runs (100 atoms): 666 to 2,629 s each on 16 vCPUs (AMD EPYC, Intel Xeon).", "r²SCAN response to a field in VASP, with no result: 218 s on 16 vCPUs (AMD EPYC).", "r²SCAN+rVV10 elastic constants in VASP, 6 runs (100 atoms): 1,421 to 2,400 s each on 16 vCPUs (AMD EPYC).", "HSE06 levels in VASP, 4 runs (100 atoms): 169 to 378 s each on 16 vCPUs (AMD EPYC, Intel Xeon).", "r²SCAN optical spectrum in VASP, 4 runs (100 atoms): 782 to 1,164 s each on 16 vCPUs (AMD EPYC, Intel Xeon).", "r²SCAN response to a field in VASP, 3 runs (100 atoms): 2,292 to 3,058 s each on 16 vCPUs (AMD EPYC).", "r²SCAN+rVV10 force constants in VASP, 3 runs (100 atoms): 1,026 to 1,409 s each on 16 vCPUs (AMD EPYC)."]}